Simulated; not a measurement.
{"formula": "Ag2MgF5", "space_group": "Pbcn", "property": "band gap", "method": {"name": "HSE06, without phonons or spin–orbit coupling", "program": "dft", "known_error": "In our tests HSE06 and r²SCAN disagreed on which magnets are half-metals, as on Co₂MnSi and Co₂FeSi, and we have no test of one spin's gap against measurement."}, "notes": ["HSE06 exaggerates a metal's splitting of the spins, and can make a half-metal of one that really has no such gap, or no moments.", "The calculation keeps the crystal's symmetry, so it could miss a gap that needs orbitals or charges to order, or atoms to pair.", "The remaining notes are on the crystal's structure and ground state.", "Without a U, r²SCAN can turn an insulating oxide or halide with moments into a metal.", "r²SCAN can give a metal moments that are too large, or that the real one lacks, and can choose the wrong order."], "values": {"band_gap_eV": 0.0, "gap_of_one_spin_eV": 4.06, "sizes_of_the_largest_moments_within_atomic_spheres_μB": {"Ag": 0.32, "F": 0.14}}, "structure": {"cell": {"a": 8.228, "b": 10.079, "c": 5.485}, "sites": [["Ag", "8d", 0.1305, 0.1389, 0.0676], ["Mg", "4c", 0, 0.5639, 0.25], ["F", "4c", 0, 0.963, 0.25], ["F", "8d", 0.1117, 0.4229, 0.4297], ["F", "8d", 0.1822, 0.3118, 0.8461]], "relaxed_in": "r²SCAN", "starting_structure": "a calculated one from the Alexandria database"}, "ground_state": {"method": "r²SCAN", "program": "dft", "energy_above_hull_meV_per_atom": 104, "band_gap_eV": 0.0, "magnetic_order": "ferromagnetic"}, "notes_on_the_results": {"notes": ["The valence and conduction bands overlap, by at least 0.07 eV.", "It is a half-metal in HSE06: the majority spin has a gap of 4.06 eV, with the Fermi level about 1.2 eV above the gap's lower edge.", "In r²SCAN it is a half-metal too."]}, "run_times": {"this_property": ["HSE06 single point with band energies, 2 runs (32 atoms, 32 k-points, bands at 5 k-points, spin-polarised): 62 s to 2.9 min each on 32 vCPUs (AMD EPYC).", "PBEsol+U single point, 2 runs (32 atoms, 8 k-points, spin-polarised): 11 s each on 4 vCPUs (Intel Xeon).", "PBEsol+U search for the lowest filling of the orbitals (32 atoms, 8 k-points, spin-polarised, light settings): 6.8 min on 4 vCPUs (Intel Xeon).", "Together these used 2.6 vCPU-hours."]}}